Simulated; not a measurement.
{"formula": "Ag5ZnGa6", "space_group": "C2/m", "property": "optical response and colour of a metal", "method": {"name": "r²SCAN", "program": "dft", "known_error": "In our tests on 21 metals, its reflectance near 633 nm missed the measured one by 4 percentage points in the median, but by 19 to 28 in copper, TiN and AuAl₂, and in an earlier test by 38 in VN."}, "notes": ["The spectrum is that of independent particles, without local fields or spin–orbit coupling. The free electrons' damping isn't calculated, but taken as 0.1 eV. The transitions between bands are smeared by 0.1 eV, and their lifetimes, which would smooth peaks and dips, are left out.", "A reflectance is a flat surface's at normal incidence, and the colour is that of its mirror reflection in daylight. They and ε are means over polarisations. The film is free-standing and has that mean ε, and the sunlight is AM1.5G. The sphere is far smaller than the wavelength, and a value for a range is a mean over photon energy.", "r²SCAN puts the filled d bands of Ag too high, so any transitions from them begin too low, in a true metal by some tenths of an eV.", "The lowest plasmon is taken as the first energy at which ε₁ rises through zero with an ε₂ under 2, or under 5 if that zero is sharp. The strongest peak of energy loss can lie far higher. Over 8 eV ε₁ often grazes zero, so the plasmon can be many eV wide, and another zero could have counted. Its energy hasn't been tested against measurement."], "values": {"unscreened_plasma_energy_of_free_electrons_eV": 8.23, "least_unscreened_plasma_energy_over_polarisations_eV": 6.98, "polarisation_of_plasmon_and_onset": "in the direction in which the crystal conducts best", "lowest_plasmon_eV": 11.51, "interband_onset_eV": null, "reflectance_percent": {"450 nm": 82, "550 nm": 82, "633 nm": 82, "650 nm": 82}, "permittivity_at_633_nm": {"ε1": -28, "ε2": 18}, "interband_ε2": {"0.5 eV": 130, "0.75 eV": 58, "1 eV": 33, "1.25 eV": 25, "1.5 eV": 22, "2 eV": 16, "3 eV": 7.6, "5 eV": 3.8}, "plasmonic_quality_−ε1/ε2_at_633_nm": 1.5, "colour_CIELAB": {"L*": 93, "a*": 0, "b*": 0, "C*": 0}, "sunlight_absorbed_by_an_opaque_piece_percent": 16, "daylight_through_a_10_nm_film_percent": 19, "width_of_hyperbolic_range_eV": 0.0, "absorption_of_a_small_sphere_in_water_um2_per_um3": {"400 to 700 nm": 7.0, "700 to 1350 nm": 2.2}, "mean_interband_ε2_from_800_to_2500_nm": 44}, "structure": {"cell": {"a": 8.993, "b": 8.861, "c": 5.193, "beta": 101.75}, "sites": [["Ag", "2a", 0, 0, 0], ["Ag", "4g", 0, 0.3326, 0], ["Ag", "4h", 0, 0.1682, 0.5], ["Zn", "2d", 0, 0.5, 0.5], ["Ga", "4i", 0.252, 0, 0.7521], ["Ga", "8j", 0.2473, 0.3365, 0.7458]], "relaxed_in": "r²SCAN", "starting_structure": "a calculated one from the Alexandria database"}, "ground_state": {"method": "r²SCAN", "program": "dft", "energy_above_hull_meV_per_atom": 75, "magnetic_order": "none"}, "notes_on_the_results": {"notes": ["The free electrons' plasma energy is 8.23 eV (8.9 at 4° from c, 8.7 along b and 7.0 nearly perpendicular to the bc plane). The plasmon is given for light polarised in the direction in which the crystal conducts best. With the transitions between bands, the lowest plasmon lies at 11.51 eV, where that polarisation's ε₁ rises through zero and ε₂, with the free electrons' part, is 1.1.", "For light polarised in the direction in which the crystal conducts best, the ε₂ of the transitions between bands is already over 1 at 0.3 eV, the lowest energy that is looked at, so no onset is given. A clear window, in which it stays under 1 just above the plasmon, is looked for only where the plasmon lies under 5 eV.", "At 633 nm, by axis, ε is −37 + 13i along c, −37 + 12i along b and −9.3 + 29i perpendicular to the bc plane. Depending on the polarisation, the reflectance runs from 66 to 91%, a contrast of 25 points.", "The absorption of a small sphere of it in water has no strong, clear peak between 0.5 and 5 eV, but rises to 154 μm² per μm³ by 5 eV. The sphere's plasmon needs ε₁ near −3.5 and a small ε₂."]}, "run_times": {"this_property": ["r²SCAN single point with independent-particle optics (12 atoms, 324 k-points, 156 bands, k·p interpolation between the k-points): 78 s on 16 vCPUs (AMD EPYC)."]}}